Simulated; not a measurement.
{"title": "On α-AlF₃(11-20), one Al atom takes 1 HCOO in exchange for the surface's halide", "sort": "ligand exchange", "process": "A model of a step in thermal atomic layer etching. Materials and reagents are varied systematically, so this pair needn't be a known or workable etch.", "surface": "α-AlF₃(11-20). The reacting atom is one of the top Al atoms, chosen for its low coordination. It starts with 5 F as neighbours, of which 1 F is terminal.", "notation": "Each energy is that of its equation's right side less the left, so it's negative where energy is released. What isn't in square brackets is a gas.", "series": [{"series": "On fluorides and fluorinated surfaces, a metal atom takes 1 HCOO in exchange for the surface's halide", "what_changes": "the surface", "here": "α-AlF₃(11-20)"}, {"series": "On surfaces of AlF₃, a metal atom takes 1 HCOO in exchange for the surface's halide", "what_changes": "the face or the site", "here": "α-AlF₃(11-20)"}, {"series": "On α-AlF₃(11-20), one Al atom takes 1 of an anionic ligand in exchange for the surface's halide", "what_changes": "the ligand", "here": "HCOO"}, {"series": "On α-AlF₃(11-20), one Al atom takes one HCOO after another", "what_changes": "their number", "here": 1}], "method": {"slab": "The slab was cut from the crystal, at r²SCAN+rVV10's lattice, as a stoichiometric and nonpolar one whose ending the learned potential PET-MAD chose. Both its sides were relaxed in r²SCAN+rVV10 before its lowest atoms were held. For this record DFT relaxed all but the 20 held atoms of the slab's 128 (Al₃₂F₉₆), in a periodic cell of 11.85 by 12.49 Å at 69° (1.39 nm²) that is 30 Å high.", "dft": "Plane-wave PAW DFT in our DFT code, with a cutoff of 570 eV (around which the plane waves fade out), the Γ point alone, Gaussian smearing of 0.02 eV and a dipole correction. Each gas is one molecule in a box, at the same cutoff. Structures were converged on r²SCAN+rVV10's own forces, to 0.03 eV/Å unless a doubt says otherwise, by our optimiser, in which a learned potential only chooses the next point. Each energy is then a single point with a search for lower electronic states, magnetic ones included. The values in HSE06-D3(BJ), rev-vdW-DF2, RPBE and ωB97M-V are such single points on r²SCAN+rVV10's structures, and not those methods' own minima or saddles. RPBE has no dispersion term, so can put a state that dispersion binds, as it does a large adsorbed molecule, far too high.", "search": "Each changed surface was searched with the potential PET-MAD-S 1.6, learned from r²SCAN without spin, with D3(BJ) added, in 144 to 480 relaxations from random starts, short hot dynamics, ligands placed anew and hops of anions. Only forms in which every ligand is whole and bonded to the reacting atom, and no other metal atom has moved by over 1.6 Å, were counted. Those counts include a deeper search, from new starts and with more moves of anions, for the surface without its Al atom and 3 F. The vacancy was also searched without the limit on moves. Molecules' shapes and spins were searched with the learned potential OrbMol-v2. DFT relaxed the lowest one or few of each, and its own lowest is given. A lower form may exist.", "crystal": "The bulk crystal is AlF₃ in the space group R-3c, relaxed in r²SCAN+rVV10, with a 5×5×5 mesh of k-points."}, "known_errors": ["This sort missed our check against the temperatures at which chlorosilanes and TiCl₄ begin to etch fluoride powders, which tests only an order. Over 17 cases, the energy of an atom's whole removal from one flat face in r²SCAN+rVV10 put 28 of 38 like pairs (74%) in the measured order, where the mark was 75% and chance gives 50%. Those cases rest on seven slabs, and no other ligand or sort of surface was tested.", "A search with twice the effort and another seed led DFT to a form of one of the changed surfaces over 0.1 eV lower in 11 of 46 repeated cases (by up to 1.33 eV). Those repeats were made without any deeper search. On halides, slabs with 1.5 to 2.1 times the atoms changed 12 cases' energies by 0.076 eV on average (2.1% of their mean size), and by at most 0.22. VASP, on the same structures and where it found the same total moments, changed 26 cases' energies by 0.035 eV on average (1.3% of their mean size), and by at most 0.18. A finer k-mesh changed 24 cases' energies by 0.007 eV on average (0.2% of their mean size), and by at most 0.08.", "With two or more ligands on the atom, one search alone can miss a far lower form. ", "Molecules and crystals passed our check of the changes between like cases, against measured or tabulated enthalpies, which include the vibrations that these energies lack. r²SCAN+rVV10's mean errors, with their shares of the enthalpies' mean size, were 0.17 eV (5%) for 19 sublimations of halides, 0.10 eV (9%) for 13 gaseous dimers and adducts, 0.31 eV (33%) for 9 gas reactions that each exchange two to four F for Cl (half of it from InF₃ alone) and 0.33 eV (35%) for 4 reactions that form gaseous acetylacetonates. In the first two groups its values mostly lie above the enthalpies. On r²SCAN+rVV10's structures the four shares were 4, 8, 50 and 52% in HSE06-D3(BJ); 11, 10, 39 and 46% in rev-vdW-DF2; 43, 42, 41 and 53% in RPBE; 4, 5, 35 and 24% in ωB97M-V.", "Energies are electronic ones, extrapolated to no smearing, with no zero-point, thermal or entropy terms and no spin–orbit coupling. They hold for this slab and coverage, and the slab's size wasn't varied for this case.", "These are differences between minima. No barrier was calculated, nor any decomposition of the ligands, and each gas is the one written molecule, though some would condense or form larger ones."], "values": [{"quantity": "energy to take up the last ligand from its acid", "definition": "[the starting surface] + HCOOH → [the surface with 1 HCOO on its Al atom and 1 F fewer] + HF", "eV": {"r²SCAN+rVV10": -0.91, "HSE06-D3(BJ)": -0.85, "rev-vdW-DF2": -0.77, "RPBE": -0.34, "ωB97M-V": -0.93}, "agreement": "The 4 methods with dispersion agree on the sign, and span 0.16 eV, or 18% of r²SCAN+rVV10's value. RPBE, without dispersion, has the same sign as r²SCAN+rVV10."}, {"quantity": "energy for the atom to leave with its ligands", "definition": "[the surface with 1 HCOO on its Al atom and 1 F fewer] → [the surface without its Al atom and 3 F] + AlF₂(HCOO)", "eV": {"r²SCAN+rVV10": 4.83, "HSE06-D3(BJ)": 4.41, "rev-vdW-DF2": 4.03, "RPBE": 2.4, "ωB97M-V": 4.65}, "agreement": "The 4 methods with dispersion agree on the sign, and span 0.80 eV, or 17% of r²SCAN+rVV10's value. RPBE, without dispersion, has the same sign as r²SCAN+rVV10."}, {"quantity": "energy for the atom to leave as its plain halide", "definition": "[the starting surface] → [the surface without its Al atom and 3 F] + AlF₃", "eV": {"r²SCAN+rVV10": 4.28, "HSE06-D3(BJ)": 3.91, "rev-vdW-DF2": 3.52, "RPBE": 2.24, "ωB97M-V": 4.06}, "agreement": "The 4 methods with dispersion agree on the sign, and span 0.76 eV, or 18% of r²SCAN+rVV10's value. RPBE, without dispersion, has the same sign as r²SCAN+rVV10."}, {"quantity": "energy of the whole removal from this site", "definition": "[the starting surface] + HCOOH → [the surface without its Al atom and 3 F] + AlF₂(HCOO) + HF", "eV": {"r²SCAN+rVV10": 3.92, "HSE06-D3(BJ)": 3.56, "rev-vdW-DF2": 3.26, "RPBE": 2.06, "ωB97M-V": 3.72}, "agreement": "The 4 methods with dispersion agree on the sign, and span 0.66 eV, or 17% of r²SCAN+rVV10's value. RPBE, without dispersion, has the same sign as r²SCAN+rVV10."}, {"quantity": "energy of the vacancy's healing", "definition": "[the surface without its Al atom and 3 F] → [the surface without its Al atom and 3 F, with its other metal atoms free to change sites]", "eV": {"HSE06-D3(BJ)": -0.85, "rev-vdW-DF2": -0.84, "RPBE": -0.67, "ωB97M-V": -0.92}}, {"quantity": "energy of the whole removal from the bulk crystal", "definition": "[one Al atom's share of the bulk crystal] + HCOOH → AlF₂(HCOO) + HF", "eV": {"r²SCAN+rVV10": 3.08, "HSE06-D3(BJ)": 2.79, "rev-vdW-DF2": 2.57, "RPBE": 1.64, "ωB97M-V": 2.92}, "agreement": "The 4 methods with dispersion agree on the sign, and span 0.51 eV, or 17% of r²SCAN+rVV10's value. RPBE, without dispersion, has the same sign as r²SCAN+rVV10."}], "notes": ["The energies of leaving and removal are to the vacancy at the atom's own site. Adding the energy of healing gives them once its neighbours have moved."], "states": {"about": "All of these are r²SCAN+rVV10's, unless a key names another method. An atom's number is its place in the cell, and a bonded neighbour is any atom within about 1.3 times the sum of the covalent radii. A slab's gap and edges are those of the whole thin slab at its k-points, surface states and underside included, so they aren't the material's own. Where a molecule has no bound empty level, its LUMO is a state of its box. The dipole is the whole cell's, and is positive where its positive end is on top. Numbers differ from state to state. Positions are those of the reacting atom, its ligands and their bonded neighbours, or of the atoms around a vacancy, with the vacuum along +z.", "each": [{"state": "the starting surface", "formula": "Al₃₂F₉₆", "bonded_neighbours_Å": {"Al32": "F117 1.64, F90 1.76, F87 1.79, F86 1.81, F102 1.83"}, "bonds_that_tie_it_to_the_surface_Å": {"Al32": [1.76, 1.79, 1.81, 1.83]}, "bader_charges_e": {"Al32": 2.65}, "gap_eV": {"r²SCAN+rVV10": 7.12, "HSE06-D3(BJ)": 8.54}, "band_edges_from_the_vacuum_eV": {"r²SCAN+rVV10": {"highest_filled": -10.54, "lowest_empty": -3.43}, "HSE06-D3(BJ)": {"highest_filled": -11.74, "lowest_empty": -3.2}}, "dipole_e_Å": 0.0, "positions_Å": "Al32 2.21 5.83 14.37; F86 1.20 7.26 14.83; F87 0.74 5.15 13.60; F90 2.78 6.72 12.96; F102 3.07 4.34 13.75; F117 3.17 5.92 15.69"}, {"state": "the surface with 1 HCOO on its Al atom and 1 F fewer", "formula": "Al₃₂CHO₂F₉₅", "other_starts_relaxed_by_dft_lie_higher_by_eV": [0.0, 0.27, 0.27], "bonded_neighbours_Å": {"Al32": "F116 1.75, F87 1.77, F101 1.77, F86 1.79, O128 1.78"}, "bonds_that_tie_it_to_the_surface_Å": {"Al32": [1.75, 1.77, 1.77, 1.79]}, "ligands'_bonds_to_metal_atoms_Å": ["HCOO: O128–Al32 1.78, O130–Al24 1.87"], "rise_from_its_starting_place_Å": -0.04, "bader_charges_e": {"Al32": 2.64, "O128": -1.38, "O130": -1.32, "sum over the ligands": -0.84}, "gap_eV": {"r²SCAN+rVV10": 6.3, "HSE06-D3(BJ)": 7.82}, "band_edges_from_the_vacuum_eV": {"r²SCAN+rVV10": {"highest_filled": -9.46, "lowest_empty": -3.17}, "HSE06-D3(BJ)": {"highest_filled": -10.5, "lowest_empty": -2.68}}, "dipole_e_Å": 0.57, "positions_Å": "Al24 3.85 2.86 14.46; Al32 2.17 5.79 14.33; F86 1.26 7.23 14.87; F87 0.69 5.16 13.60; F101 3.02 4.37 13.70; F116 2.79 6.74 12.99; O128 3.15 5.79 15.81; C129 4.09 5.05 16.29; O130 4.46 3.95 15.85; H131 4.60 5.45 17.16"}, {"state": "HCOOH", "formula": "CH₂O₂", "bonded_neighbours_Å": {"H1": "O2 0.97"}, "bader_charges_e": {"H1": 0.59, "O4": -1.21}}, {"state": "HF", "formula": "HF", "bonded_neighbours_Å": {"H1": "F2 0.92"}, "bader_charges_e": {"H1": 0.72, "F2": -0.72}}, {"state": "the surface without its Al atom and 3 F", "formula": "Al₃₁F₉₃", "other_starts_relaxed_by_dft_lie_higher_by_eV": [0.06, 0.1, 0.26, 0.53], "bonded_neighbours_Å": {"F113": "Al21 1.68", "F85": "Al16 1.67", "Al21": "F113 1.68, F88 1.82, F90 1.83, F87 1.83, F101 1.85, F89 1.87", "Al30": "F112 1.61, F73 1.71, F83 1.71, F108 1.75", "Al24": "F116 1.61, F106 1.71, F98 1.71, F104 1.71"}, "gap_eV": {"r²SCAN+rVV10": 6.67, "HSE06-D3(BJ)": 8.06}, "dipole_e_Å": 0.44, "positions_Å": "Al21 15.94 7.26 12.10; Al24 15.96 2.72 14.42; Al30 12.26 8.63 14.19; F85 12.39 5.20 13.55; F113 14.55 6.82 12.94"}, {"state": "AlF₂(HCOO)", "formula": "AlCHO₂F₂", "bonded_neighbours_Å": {"Al1": "F3 1.63, F2 1.63, O4 1.88, O6 1.88, C5 2.19"}, "bader_charges_e": {"Al1": 2.59, "F2": -0.87, "F3": -0.87, "O4": -1.32, "O6": -1.32}, "homo_lumo_gap_eV": {"r²SCAN+rVV10": 6.62, "HSE06-D3(BJ)": 7.98}, "positions_Å": "Al1 8.51 8.98 8.03; F2 8.65 9.88 9.39; F3 9.16 9.49 6.62; O4 8.69 7.13 8.33; C5 7.44 7.07 8.10; O6 6.84 8.15 7.84; H7 6.91 6.11 8.14"}, {"state": "AlF₃", "formula": "AlF₃", "bonded_neighbours_Å": {"Al1": "F4 1.63, F3 1.63, F2 1.63"}, "bader_charges_e": {"Al1": 2.6, "F4": -0.87}}, {"state": "the surface without its Al atom and 3 F, with its other metal atoms free to change sites", "formula": "Al₃₁F₉₃", "other_starts_relaxed_by_dft_lie_higher_by_eV": [0.0, 0.1], "bonded_neighbours_Å": {"F88": "Al30 1.76, Al21 1.79", "F85": "Al16 1.80, Al30 1.84", "Al30": "F113 1.63, F88 1.76, F73 1.78, F85 1.84, F83 1.87", "F100": "Al24 1.64", "Al27": "F111 1.62, F108 1.68, F109 1.72, F107 1.72"}, "gap_eV": {"r²SCAN+rVV10": 6.77, "HSE06-D3(BJ)": 8.18}, "dipole_e_Å": 0.13}]}, "run_times": ["r²SCAN+rVV10 relaxation in our DFT code, with the learned potential PET-MAD choosing the steps, 13 runs (124 to 131 atoms): 43 to 155 s each on 16 vCPUs (AMD EPYC, Intel Xeon).", "r²SCAN+rVV10 single point in our DFT code, with a search for lower electronic states, 13 runs (124 to 131 atoms): 50 to 219 s each on 16 vCPUs (AMD EPYC, Intel Xeon).", "search for low forms with the learned potential PET-MAD and D3(BJ), 5 runs (124 to 131 atoms): 1,479 to 3,736 s each on 16 vCPUs (AMD EPYC, Intel Xeon).", "search for low forms with the learned potential PET-MAD and D3(BJ) (128 atoms): 2,065 s on 32 vCPUs (Intel Xeon).", "rev-vdW-DF2 single point in our DFT code, with a search for lower electronic states, 4 runs (124 to 131 atoms): 34 to 70 s each on 16 vCPUs (AMD EPYC, Intel Xeon).", "RPBE single point in our DFT code, with a search for lower electronic states, 4 runs (124 to 131 atoms): 24 to 78 s each on 16 vCPUs (AMD EPYC, Intel Xeon).", "HSE06-D3(BJ) single point in our DFT code, with a search for lower electronic states, 3 runs (124 to 128 atoms): 11 s each on one H200.", "ωB97M-V single point in our DFT code, with a search for lower electronic states, 3 runs (124 to 128 atoms): 23 to 42 s each on one H200.", "HSE06-D3(BJ) single point in our DFT code, with a search for lower electronic states (131 atoms): 20 s on one H100.", "ωB97M-V single point in our DFT code, with a search for lower electronic states (131 atoms): 38 s on one H100.", "search for a molecule's low forms with the learned potential OrbMol-v2, 4 runs (2 to 7 atoms): 11 to 21 s each on 8 vCPUs (AMD EPYC).", "r²SCAN+rVV10 relaxation of a molecule in our DFT code, with the learned potential OrbMol-v2 choosing the steps, 4 runs (2 to 7 atoms): 12 to 19 s each on 16 vCPUs (AMD EPYC).", "r²SCAN+rVV10 single point of a molecule in our DFT code, with a search for lower electronic states, 4 runs (2 to 7 atoms): 29 to 40 s each on 8 vCPUs (AMD EPYC).", "rev-vdW-DF2 single point of a molecule in our DFT code, with a search for lower electronic states, 4 runs (2 to 7 atoms): 18 to 24 s each on 8 vCPUs (AMD EPYC).", "RPBE single point of a molecule in our DFT code, with a search for lower electronic states, 4 runs (2 to 7 atoms): 9 to 13 s each on 8 vCPUs (AMD EPYC).", "HSE06-D3(BJ) single point of a molecule in our DFT code, with a search for lower electronic states, 4 runs (2 to 7 atoms): 19 to 30 s each on 8 vCPUs (AMD EPYC).", "ωB97M-V single point of a molecule in our DFT code, with a search for lower electronic states, 3 runs (2 to 5 atoms): 63 to 72 s each on 8 vCPUs (AMD EPYC).", "a run of our DFT code that needed more memory (7 atoms): 38 s on 8 vCPUs (AMD EPYC).", "ωB97M-V single point of a molecule in our DFT code, with a search for lower electronic states (7 atoms): 19 s on one H200.", "r²SCAN+rVV10 single point of the bulk crystal in our DFT code, with a search for lower electronic states (8 atoms): 4 s on 16 vCPUs (AMD EPYC).", "rev-vdW-DF2 single point of the bulk crystal in our DFT code, with a search for lower electronic states (8 atoms): 4 s on 16 vCPUs (AMD EPYC).", "RPBE single point of the bulk crystal in our DFT code, with a search for lower electronic states (8 atoms): 3 s on 16 vCPUs (AMD EPYC).", "HSE06-D3(BJ) single point of the bulk crystal in our DFT code, with a search for lower electronic states (8 atoms): 42 s on 16 vCPUs (AMD EPYC).", "ωB97M-V single point of the bulk crystal in our DFT code, with a search for lower electronic states (8 atoms): 23 s on one H200."]}